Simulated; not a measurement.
{"material": "amorphous Zr₀.₇La₀.₃O₁.₅₉N₀.₁₈ on 4H-SiC", "family": "amorphous insulators on GaN and silicon carbide", "design": {"channel": "4H-SiC", "host": "Zr", "guest": "La", "share": 0.3, "nitrogen": 0.1}, "what": "one cell of amorphous Zr₀.₇La₀.₃O₁.₅₉N₀.₁₈", "formula": "La10Zr24N6O54", "method": "Quenched from the melt with the learned potential PET-MAD, which also gave the vibrations, and relaxed with its cell in r²SCAN (our DFT code). The gap with vibrations is from one snapshot, so its difference from the gap at rest is noisy. A gap is at Γ. It passes over one filled level for every 20 anions, and up to as many empty ones that are spread over fewer than ten atoms. The optical permittivity is from r²SCAN in VASP.", "check_against_measurements": {"summary": "Barriers for holes were compared with 18 photoemission values from three groups, mostly of simple oxides on GaN. A change of insulator within one group's values was 0.63 eV off, against 1.03 eV for predicting no change, but among the metal oxides alone it was hardly better than predicting no change. Barriers for electrons failed the same check (1.6 eV off, no better than no change), and oxynitrides, the interface's own dipole and the other properties are unchecked.", "properties": {"barrier for holes": {"bar": "missed, with an error in a change of 0.63 eV, where 0.5 was allowed and predicting no change gives 1.03", "least_change_taken_as_resolved": "0.65 eV"}}, "failed": {"barrier for electrons": "an error in a change of 1.63 eV, against a bar of 0.50 and 1.60 for predicting no change"}}, "known_limit": "Against 12 measured cases on GaN and SiC, ten of this method's conduction edges were within about 0.8 eV, as often high as low. MgO's was about 3 eV too low, and that of an oxide of Al and Ti 1.5 eV too high. So a change in the barrier for electrons between insulators was no better than predicting none.", "caveats": ["By our own rule, a cell is partly crystallised if its cations' strongest Bragg peak is over half a perfect crystal's. Glassy ones have 0.15 to 0.4 of it, and some lie between.", "The hybrid's gaps of these glasses can miss those of real films by about 2 eV either way. Silica's is 9.9 eV against a measured 8.9 (Afanas'ev and Stesmans, 2000), and MgO's barriers on GaN are 2.3 eV for holes and 0.1 for electrons, against a measured 1.2 and 2.8 (Supardan and colleagues, 2019)."], "quench_ps": 13.8, "partly_crystallised": false, "density_g_cm3": 5.509, "optical_permittivity_zz": 4.617, "gap_ev": {"r2scan": 3.592, "hse06": 4.491, "dielectric_dependent_pbe0": 4.967, "dielectric_dependent_pbe0_with_vibrations": 4.632}, "cations": {"La": {"anions_around": 7.3, "median_bond_angstrom": 2.492}, "Zr": {"anions_around": 5.958, "median_bond_angstrom": 2.118}}, "largest_force_left_ev_angstrom": 0.043, "structure_from_learned_potential": {"lattice_angstrom": [[11.169, 0.0, 0.0], [0.0, 11.169, 0.0], [0.0, 0.0, 11.169]], "sites_fractional": [["La", 0.8295, 0.5025, 0.1283], ["O", 0.3734, 0.7074, 0.6562], ["Zr", 0.4513, 0.7182, 0.4735], ["La", 0.3354, 0.2682, 0.6664], ["O", 0.2803, 0.8622, 0.8747], ["La", 0.0075, 0.3041, 0.5623], ["Zr", 0.062, 0.2397, 0.1788], ["Zr", 0.8261, 0.913, 0.5917], ["O", 0.1081, 0.6662, 0.722], ["La", 0.2308, 0.1199, 0.948], ["O", 0.513, 0.6898, 0.9681], ["O", 0.1785, 0.4231, 0.5594], ["Zr", 0.2405, 0.5797, 0.6316], ["O", 0.7794, 0.364, 0.9624], ["N", 0.4352, 0.0356, 0.2872], ["O", 0.3808, 0.0632, 0.7153], ["O", 0.143, 0.2773, 0.3473], ["Zr", 0.1731, 0.4334, 0.9126], ["N", 0.6036, 0.898, 0.1042], ["O", 0.4189, 0.0407, 0.0198], ["Zr", 0.8256, 0.4522, 0.8036], ["O", 0.382, 0.3518, 0.2811], ["La", 0.1869, 0.4879, 0.347], ["O", 0.8388, 0.9653, 0.0019], ["O", 0.8227, 0.2686, 0.458], ["Zr", 0.8214, 0.1103, 0.3788], ["Zr", 0.5653, 0.327, 0.2947], ["O", 0.1028, 0.8627, 0.2265], ["Zr", 0.7065, 0.7908, 0.217], ["Zr", 0.2835, 0.9188, 0.2655], ["O", 0.3333, 0.5751, 0.4654], ["La", 0.7117, 0.5602, 0.443], ["O", 0.9465, 0.1068, 0.2536], ["Zr", 0.1607, 0.7202, 0.0879], ["O", 0.7517, 0.9877, 0.7383], ["O", 0.9936, 0.8512, 0.4936], ["Zr", 0.6947, 0.2918, 0.6076], ["Zr", 0.5473, 0.0687, 0.1429], ["O", 0.6497, 0.1471, 0.3124], ["Zr", 0.5649, 0.0692, 0.7841], ["O", 0.9667, 0.3812, 0.2156], ["O", 0.0802, 0.6301, 0.2223], ["O", 0.47, 0.8989, 0.5362], ["O", 0.8587, 0.2757, 0.7105], ["O", 0.84, 0.6547, 0.3023], ["O", 0.3083, 0.487, 0.7664], ["N", 0.5276, 0.8888, 0.8166], ["O", 0.4991, 0.4562, 0.9604], ["O", 0.0027, 0.4626, 0.8809], ["O", 0.2215, 0.1097, 0.1796], ["Zr", 0.9716, 0.9582, 0.1138], ["La", 0.8796, 0.128, 0.8702], ["O", 0.5701, 0.62, 0.5688], ["O", 0.6679, 0.132, 0.9195], ["Zr", 0.3692, 0.886, 0.7091], ["O", 0.3131, 0.7886, 0.3704], ["O", 0.1546, 0.1668, 0.5984], ["O", 0.7977, 0.7383, 0.5494], ["O", 0.7511, 0.6136, 0.8242], ["O", 0.199, 0.2774, 0.823], ["O", 0.6048, 0.3712, 0.4717], ["O", 0.8847, 0.5029, 0.623], ["N", 0.0413, 0.8147, 0.9933], ["Zr", 0.5307, 0.0464, 0.4524], ["O", 0.5604, 0.2514, 0.1141], ["O", 0.2422, 0.572, 0.0212], ["O", 0.1724, 0.3211, 0.0549], ["O", 0.6025, 0.1396, 0.6135], ["O", 0.1915, 0.8901, 0.65], ["O", 0.4125, 0.1839, 0.4736], ["O", 0.7526, 0.6946, 0.0796], ["O", 0.0236, 0.1201, 0.0358], ["O", 0.056, 0.6252, 0.4662], ["La", 0.5314, 0.5798, 0.7781], ["Zr", 0.3009, 0.1874, 0.3288], ["O", 0.9261, 0.8181, 0.7318], ["O", 0.5808, 0.7187, 0.3349], ["N", 0.64, 0.473, 0.2333], ["Zr", 0.5981, 0.309, 0.9368], ["O", 0.2109, 0.0252, 0.4015], ["Zr", 0.4489, 0.8581, 0.9839], ["Zr", 0.9888, 0.7502, 0.3356], ["Zr", 0.1107, 0.0045, 0.5435], ["La", 0.7431, 0.8111, 0.9002], ["N", 0.6479, 0.393, 0.7496], ["O", 0.4711, 0.2267, 0.8363], ["O", 0.7139, 0.9757, 0.457], ["O", 0.8632, 0.8833, 0.2529], ["La", 0.4624, 0.5649, 0.1151], ["O", 0.9286, 0.0662, 0.5326], ["O", 0.0632, 0.022, 0.8165], ["Zr", 0.9561, 0.6691, 0.6144], ["Zr", 0.0924, 0.8488, 0.8175], ["O", 0.3221, 0.8026, 0.1197]]}, "structure_after_r2scan": {"lattice_angstrom": [[10.841, 0.013, 0.09], [0.013, 11.603, -0.022], [0.09, -0.022, 10.848]], "sites_fractional": [["La", 0.8409, 0.5058, 0.1344], ["O", 0.3666, 0.7059, 0.6538], ["Zr", 0.4525, 0.7185, 0.4702], ["La", 0.3572, 0.2847, 0.6577], ["O", 0.2809, 0.8616, 0.8746], ["La", 0.0205, 0.304, 0.5784], ["Zr", 0.0697, 0.2301, 0.1634], ["Zr", 0.8358, 0.916, 0.5887], ["O", 0.0985, 0.6679, 0.7391], ["La", 0.2466, 0.1272, 0.9216], ["O", 0.5184, 0.6927, 0.9566], ["O", 0.177, 0.4325, 0.5448], ["Zr", 0.2224, 0.5927, 0.6085], ["O", 0.7607, 0.3842, 0.9773], ["N", 0.4406, 0.0281, 0.2891], ["O", 0.3748, 0.0581, 0.7187], ["O", 0.1186, 0.2738, 0.3475], ["Zr", 0.1784, 0.4319, 0.9047], ["N", 0.6035, 0.8927, 0.1058], ["O", 0.4294, 0.036, 0.0069], ["Zr", 0.8206, 0.4438, 0.8105], ["O", 0.3604, 0.3477, 0.2947], ["La", 0.1807, 0.4722, 0.3246], ["O", 0.8364, 0.9612, 0.0026], ["O", 0.8297, 0.2751, 0.4623], ["Zr", 0.8291, 0.1201, 0.3861], ["Zr", 0.5457, 0.3213, 0.3016], ["O", 0.1038, 0.8589, 0.2295], ["Zr", 0.7093, 0.7857, 0.217], ["Zr", 0.2847, 0.9169, 0.2703], ["O", 0.3326, 0.5834, 0.4471], ["La", 0.711, 0.5488, 0.4423], ["O", 0.9361, 0.1111, 0.2385], ["Zr", 0.1577, 0.7181, 0.0936], ["O", 0.7499, 0.991, 0.7401], ["O", 0.0008, 0.8879, 0.4867], ["Zr", 0.6946, 0.2934, 0.6132], ["Zr", 0.5538, 0.0651, 0.143], ["O", 0.6523, 0.15, 0.3188], ["Zr", 0.5613, 0.0686, 0.7969], ["O", 0.9962, 0.3881, 0.1889], ["O", 0.0772, 0.6366, 0.2369], ["O", 0.4832, 0.8951, 0.5344], ["O", 0.857, 0.2792, 0.728], ["O", 0.8388, 0.6522, 0.3024], ["O", 0.3, 0.493, 0.7534], ["N", 0.5347, 0.89, 0.8146], ["O", 0.4793, 0.4572, 0.9687], ["O", 0.0014, 0.4581, 0.8804], ["O", 0.2181, 0.1149, 0.1911], ["Zr", 0.9746, 0.9535, 0.1161], ["La", 0.8812, 0.1123, 0.8614], ["O", 0.5785, 0.6289, 0.5734], ["O", 0.6676, 0.1451, 0.9245], ["Zr", 0.3787, 0.8837, 0.702], ["O", 0.311, 0.7975, 0.3829], ["O", 0.1918, 0.1775, 0.5569], ["O", 0.8264, 0.743, 0.5282], ["O", 0.7945, 0.6191, 0.7992], ["O", 0.1859, 0.2835, 0.7897], ["O", 0.5957, 0.3699, 0.4827], ["O", 0.8741, 0.4867, 0.6143], ["N", 0.0408, 0.8152, 0.9922], ["Zr", 0.5368, 0.0471, 0.4526], ["O", 0.5446, 0.2442, 0.1219], ["O", 0.2286, 0.5649, 0.0316], ["O", 0.1877, 0.305, 0.0328], ["O", 0.5997, 0.1471, 0.6256], ["O", 0.1985, 0.8747, 0.64], ["O", 0.4285, 0.1911, 0.4661], ["O", 0.7436, 0.6837, 0.0766], ["O", 0.0366, 0.1046, 0.0204], ["O", 0.059, 0.6412, 0.4974], ["La", 0.508, 0.5764, 0.7772], ["Zr", 0.2736, 0.1763, 0.3622], ["O", 0.9165, 0.8213, 0.7374], ["O", 0.5751, 0.7056, 0.3225], ["N", 0.6311, 0.4629, 0.2389], ["Zr", 0.5821, 0.3158, 0.9483], ["O", 0.2089, 0.0133, 0.4087], ["Zr", 0.4496, 0.8556, 0.9858], ["Zr", 0.9849, 0.7514, 0.3608], ["Zr", 0.1151, 0.0126, 0.5703], ["La", 0.7429, 0.8072, 0.8983], ["N", 0.6355, 0.3952, 0.757], ["O", 0.4514, 0.2269, 0.8478], ["O", 0.7219, 0.9824, 0.4576], ["O", 0.8645, 0.876, 0.2556], ["La", 0.4777, 0.579, 0.1287], ["O", 0.9308, 0.082, 0.5528], ["O", 0.0691, 0.0175, 0.7724], ["Zr", 0.9281, 0.6547, 0.6535], ["Zr", 0.0971, 0.8418, 0.8115], ["O", 0.3266, 0.7916, 0.1241]]}, "run_times": ["r²SCAN and HSE06 on the channel's crystal in our DFT code (8 atoms): 8 s on 16 vCPUs (Intel Xeon).", "melt, quench and vibrations of the glass with PET-MAD, 6 runs (94 atoms): 1,586 to 2,469 s each on 4 vCPUs (AMD EPYC).", "r²SCAN relaxation of the glass in our DFT code, 6 runs (94 atoms): 248 to 371 s each on 16 vCPUs (Intel Xeon).", "levels of the glass in our DFT code, once with HSE06 and twice with dielectric-dependent PBE0, 6 runs (94 atoms): 337 to 538 s each on 16 vCPUs (Intel Xeon).", "melt and quench of the insulator on the channel with PET-MAD, 10 runs (271 atoms): 1,190 to 2,723 s each on 16 vCPUs (AMD EPYC).", "r²SCAN relaxation of the stack in our DFT code, 10 runs (367 atoms): 217 to 417 s each on 16 vCPUs (Intel Xeon)."]}